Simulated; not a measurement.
{"formula": "C7H6FNO", "space_group": "P2_1/c", "property": "effective masses", "method": {"name": "r²SCAN+rVV10 without spin–orbit coupling or phonons, as the bare bands' conductivity masses, averaged over each edge's carriers at 300 K", "program": "The DFT code and BoltzTraP2 26.3.1"}, "notes": ["A carrier's mass is the harmonic mean over directions.", "The distance to the next band is the least at one k-point, among the states within 0.1 eV of the edge.", "Coordinates of k are in the reciprocal axes of the conventional cell.", "The remaining notes are on the crystal's structure and ground state.", "In a crystal of molecules, the gap in r²SCAN+rVV10 was typically 35 to 45% narrower than by G₀W₀ in our tests."], "caution": "Some of these results are doubtful; see the notes after them.", "values": {"electron_mass_mₑ": 2.8, "electron_masses_by_direction_mₑ": {"along b": 1.6, "at 15° from the normal to the ab plane": 3.5, "at 15° from a": 7.4}, "electron_density_of_states_mass_mₑ": 3.2, "effective_density_of_conduction_states_at_300_K_per_cm3": 1.4e+20, "conduction_bottom_at": "Γ", "distance_to_the_next_conduction_band_eV": 0.02, "hole_mass_mₑ": 7.4, "hole_masses_by_direction_mₑ": {"at 6° from a": 3.1, "along b": 17, "at 6° from the normal to the ab plane": 41}, "hole_density_of_states_mass_mₑ": 9.8, "effective_density_of_valence_states_at_300_K_per_cm3": 7.7e+20, "valence_top_at": "zone-boundary point k = (0.5, 0, 0)", "distance_to_the_next_valence_band_eV": 0.0}, "structure": {"cell": {"a": 8.508, "b": 7.655, "c": 9.477, "beta": 91.87}, "sites": [["C", "4e", 0.0941, 0.0742, 0.3443], ["C", "4e", 0.1264, 0.2086, 0.4385], ["C", "4e", 0.1754, 0.5813, 0.8626], ["C", "4e", 0.2343, 0.1931, 0.5502], ["C", "4e", 0.2836, 0.6032, 0.975], ["C", "4e", 0.3116, 0.0349, 0.569], ["C", "4e", 0.3712, 0.7291, 0.4857], ["H", "4e", 0.0078, 0.0905, 0.2589], ["H", "4e", 0.1546, 0.6879, 0.7894], ["H", "4e", 0.258, 0.1967, 0.1194], ["H", "4e", 0.3969, 0.0207, 0.6554], ["H", "4e", 0.4079, 0.7477, 0.7017], ["H", "4e", 0.4945, 0.5677, 0.6168], ["O", "4e", 0.3904, 0.6399, 0.3769], ["N", "4e", 0.4289, 0.6798, 0.6116], ["F", "4e", 0.0491, 0.1391, 0.921]], "relaxed_in": "r²SCAN+rVV10", "starting_structure": "a measured one from the Crystallography Open Database"}, "ground_state": {"method": "r²SCAN+rVV10", "program": "dft", "energy_above_hull_meV_per_atom": 235, "magnetic_order": "none"}, "notes_on_the_results": {"notes": ["The remaining notes are on the crystal's structure and ground state.", "Its volume ends 5% smaller than in the measured structure from which it began. The calculation leaves out thermal and zero-point expansion."], "on_the_method": {"known_error": "We have no test on crystals of molecules or on bands as narrow as its holes', whose masses depend strongly on the functional, and whose real carriers often hop as small polarons."}}, "run_times": {"this_property": ["r²SCAN+rVV10 single point with band energies, 6 runs (64 atoms, 3×3×3 k-mesh): from 6 s (bands at 1 k-point) to 2.2 min (bands at 221 k-points) on 16 vCPUs, summing to 5.9 min.", "BoltzTraP2, band interpolation and Boltzmann transport (64 atoms, 12 bands, 377 irreducible k-points): 4 s on 4 vCPUs (AMD EPYC).", "Together these used 94 vCPU-minutes."]}}